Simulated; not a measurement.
{"formula": "CaCuScTe3", "space_group": "Pnma", "property": "spin–orbit splittings at the band edges", "method": {"name": "r²SCAN with spin–orbit coupling", "program": "dft", "known_error": "In our tests on 11 semiconductors with no atom heavier than tellurium, r²SCAN's split-off energies were typically 5% under the measured ones (in Carrier and Wei, arXiv:cond-mat/0403409), while its gaps are usually too narrow, and its spin splittings have had only one test against measurement (Sakano et al., arXiv:1205.3005)."}, "notes": ["The bands, and so the gap, were made self-consistent with spin–orbit coupling, with no atom moved.", "The crystal has an inversion, which with time reversal keeps every level twofold, so no band's spins are split.", "The remaining notes are on the crystal's structure and ground state.", "r²SCAN+rVV10 puts Cu's and Ag's filled d levels too high, so such a compound's gap is typically 0.6 to 1.1 eV too narrow, and can close.", "With spin–orbit coupling a gap in r²SCAN+rVV10 is usually too narrow, so it needn't be nearer the real one than the gap without."], "caution": "The crystal's structure or ground state is in some doubt; see the notes after the results.", "structure": {"cell": {"a": 13.859, "b": 4.132, "c": 11.193}, "sites": [["Ca", "4c", 0.2145, 0.25, 0.0517], ["Cu", "4c", 0.4939, 0.25, 0.5789], ["Sc", "4c", 0.0086, 0.25, 0.329], ["Te", "4c", 0.1117, 0.25, 0.56], ["Te", "4c", 0.3595, 0.25, 0.7486], ["Te", "4c", 0.3891, 0.25, 0.3803]], "relaxed_in": "r²SCAN+rVV10", "starting_structure": "a calculated one from the Open Quantum Materials Database"}, "values": {"r²SCAN_gap_without_the_coupling_eV": 0.52, "r²SCAN_gap_with_the_coupling_eV": 0.39, "valence_top_at": "Γ", "conduction_bottom_at": "Γ", "valence_spin_splitting_meV": 0, "valence_spin_splitting_coefficient_α_eV_Å": 0, "conduction_spin_splitting_meV": 0, "conduction_spin_splitting_coefficient_α_eV_Å": 0}, "ground_state": {"method": "r²SCAN+rVV10", "program": "dft", "energy_above_hull_meV_per_atom": 5, "magnetic_order": "none"}, "notes_on_the_results": {"notes": ["Without the coupling, neither edge is a threefold level that lies clear of the other bands, so no split-off energy is given.", "The remaining notes are on the crystal's structure and ground state.", "The ground state's band edges weren't searched for again with spin–orbit coupling, so its gap with that may be too wide."]}, "run_times": {"this_property": ["r²SCAN single point (24 atoms, 20 k-points): 29 s on 4 vCPUs (Intel Xeon).", "r²SCAN single point (24 atoms, 72 k-points): 9 s on 16 vCPUs (AMD EPYC).", "r²SCAN single point with band energies (24 atoms, 40 k-points, bands at 74 k-points): 23 s on 16 vCPUs (AMD EPYC).", "r²SCAN single point with band energies (24 atoms, 40 k-points, bands at 4 k-points): 27 s on 4 vCPUs (AMD EPYC).", "r²SCAN+SOC single point with band energies (24 atoms, 24 k-points, with a search for the band edges over many further k-points): 38 s on 16 vCPUs (AMD EPYC).", "Together these used 22 vCPU-minutes."]}}